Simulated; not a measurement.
{"formula": "KPbNpCl6", "space_group": "P-31c", "property": "Mössbauer parameters", "of": {"nucleus": "237Np"}, "method": {"name": "r²SCAN", "program": "dft", "known_error": "In our tests its isomer shifts missed 6 measured ones by 6 mm/s on average, of a range of 92."}, "notes": ["The parameters are for atoms at rest. They are calculated with harder PAW data than usual. Velocities are for the γ ray of 59.54 keV. They are calculated without the U, on the structure and in the magnetic order that r²SCAN+U gave. The coupling is eQVzz, for the ground level's tabulated quadrupole moment Q of +3886 mb (Stone, IAEA, INDC(NDS)-0833, 2021).", "The isomer shift is against NpAl₂, from the density at the nucleus by a straight line that is fitted to the measured shifts of 6 sites. So few sites, of which only one is in a metal, make the known error itself unsure. The one of Np(VI) was missed by 16 mm/s when it was left out of the fit. We haven't compared this nucleus's calculated couplings with measured ones.", "Spin–orbit coupling is left out, which can move the gradients at and beside Pb and Np. In our tests it moved some heavy elements' by next to nothing, and Bi's in Bi₂Se₃ by over half.", "The gradients are those of the magnetic state, whose order, uneven filling of the orbitals or slight distortion can give a site a gradient or an asymmetry that the structure's symmetry forbids.", "The remaining notes are on the crystal's structure and ground state.", "The ground state's moments on neptunium are the spins alone, without the orbital moments that spin–orbit coupling brings. The real moments on neptunium, and their order, may be quite different, or they may vanish.", "With spin–orbit coupling a gap in r²SCAN+U is usually too narrow, so it needn't be nearer the real one than the gap without.", "r²SCAN+U can choose the wrong magnetic order, or give one to a crystal that really has none."], "caution": "The crystal's structure or ground state is in some doubt; see the notes after the results.", "values": {"sites": {"Np": {"isomer_shift_mm_per_s": 30, "quadrupole_coupling_mm_per_s": null}}}, "structure": {"cell": {"a": 7.375, "c": 13.141}, "sites": [["K", "2b", 0, 0, 0], ["Pb", "2c", "1/3", "2/3", 0.25], ["Np", "2d", "2/3", "1/3", 0.25], ["Cl", "12i", 0.0145, 0.3691, 0.6309]], "relaxed_in": "r²SCAN+U (U = 1 eV on Np)", "starting_structure": "a calculated one from the Alexandria database"}, "ground_state": {"method": "r²SCAN+U", "program": "dft", "energy_above_hull_meV_per_atom": 52, "magnetic_order": "ferromagnetic", "kind_of_order_is_decided_in_this_method": false}, "notes_on_the_results": {"notes": ["At Np the calculation gives a quadrupole coupling eQVzz of −0.67 mm/s, from Vzz = −0.34 along c and η = 0, with Vzz in 10²¹ V/m².", "No quadrupole coupling is given as a value, since the f shell may be partly filled, and this calculation can't be relied on for which of its orbitals are filled.", "No hyperfine field is given, since at Np it usually comes mostly from the 5f electrons' orbital moment, which needs spin–orbit coupling.", "The remaining notes are on the crystal's structure and ground state.", "The magnetic order is undecided, since the lowest states are too close to rank with confidence. The spins lie 7.4 Å or more apart and hardly couple, so they would be paramagnetic at all but the lowest temperatures.", "The electrons with a U may settle in several states, and this is the lowest that a search found in this cell."]}, "run_times": {"this_property": ["r²SCAN single point (18 atoms, 18 k-points, spin-polarised): 53 s on 4 vCPUs (Intel Xeon).", "r²SCAN single point (18 atoms, 75 k-points, spin-polarised): 39 s on 16 vCPUs (Intel Xeon).", "r²SCAN single point with electric field gradients (18 atoms, 75 k-points, spin-polarised, 800 eV cutoff): 86 s on 16 vCPUs (Intel Xeon).", "Together these used 37 vCPU-minutes."]}}